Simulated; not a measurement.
{"formula": "K2BeSi4O10", "space_group": "P2_1/c", "property": "effective masses", "method": {"name": "r²SCAN without spin–orbit coupling or phonons, as the bare bands' conductivity masses, averaged over each edge's carriers at 300 K", "program": "The DFT code and BoltzTraP2 26.3.1", "known_error": "We have no test on bands as narrow as its holes', whose masses depend strongly on the functional, and whose real carriers often hop as small polarons, while in our tests the electrons' masses of 12 semiconductors were 8% off HSE06's."}, "notes": ["A carrier's mass is the harmonic mean over directions.", "The distance to the next band is the least at one k-point, among the states within 0.1 eV of the edge.", "A density-of-states mass gives the effective density of states at 300 K, and can lie under the conductivity mass where a band isn't parabolic.", "Coordinates of k are in the reciprocal axes of the conventional cell.", "The remaining notes are on the crystal's structure and ground state.", "The gap in r²SCAN is typically 20 to 30% too narrow, by our tests."], "structure": {"cell": {"a": 6.963, "b": 9.742, "c": 15.048, "beta": 113.83}, "sites": [["K", "4e", 0.1068, 0.076, 0.3656], ["K", "4e", 0.135, 0.124, 0.0904], ["Be", "4e", 0.1518, 0.6334, 0.6944], ["Si", "4e", 0.2971, 0.0743, 0.8349], ["Si", "4e", 0.3325, 0.7353, 0.0655], ["Si", "4e", 0.3527, 0.7166, 0.3696], ["Si", "4e", 0.439, 0.0477, 0.6705], ["O", "4e", 0.0747, 0.0634, 0.8382], ["O", "4e", 0.1773, 0.6755, 0.5946], ["O", "4e", 0.1816, 0.7346, 0.2625], ["O", "4e", 0.2526, 0.7401, 0.9471], ["O", "4e", 0.2761, 0.0789, 0.7217], ["O", "4e", 0.3276, 0.5144, 0.7565], ["O", "4e", 0.3293, 0.5716, 0.0896], ["O", "4e", 0.4226, 0.2141, 0.8874], ["O", "4e", 0.4374, 0.1865, 0.607], ["O", "4e", 0.4423, 0.5591, 0.3893]], "relaxed_in": "r²SCAN", "starting_structure": "a calculated one from the Materials Project"}, "values": {"electron_mass_mₑ": 0.53, "electron_masses_by_direction_mₑ": {"at 10° from the normal to the bc plane": 0.55, "across that direction": 0.53}, "electron_density_of_states_mass_mₑ": 0.53, "effective_density_of_conduction_states_at_300_K_per_cm3": 9.6e+18, "conduction_bottom_at": "Γ", "distance_to_the_next_conduction_band_eV": 0.65, "hole_mass_mₑ": 23, "hole_masses_by_direction_mₑ": {"at 11° from a": 16, "at 11° from the normal to the ab plane": 22, "along b": 46}, "hole_density_of_states_mass_mₑ": 19, "effective_density_of_valence_states_at_300_K_per_cm3": 2e+21, "valence_top_at": "near k = (0.44, 0, −0.42)", "distance_to_the_next_valence_band_eV": 0.0}, "ground_state": {"method": "r²SCAN", "program": "dft", "energy_above_hull_meV_per_atom": 0, "magnetic_order": "none"}, "notes_on_the_results": {"notes": ["The valence band comes within 0.02 eV of its top at Γ too."]}, "run_times": {"this_property": ["r²SCAN single point with band energies, 7 runs (68 atoms, 12 k-points): from 11 s (bands at 1 k-point) to 4.9 min (bands at 320 k-points) on 16 vCPUs, summing to 12 min.", "BoltzTraP2, band interpolation and Boltzmann transport (68 atoms, 14 bands, 362 irreducible k-points): 13 s on 4 vCPUs (AMD EPYC).", "Together these used 3.2 vCPU-hours."]}}